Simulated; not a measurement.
{"formula": "Ca2Rh3P3", "space_group": "Immm", "property": "plasma frequency and Fermi velocity", "method": {"name": "r²SCAN", "program": "The DFT code and BoltzTraP2 26.3.1", "known_error": "In our tests on 28 metals, its plasma frequencies missed the measured ones by 13% in the median and were mostly too high, most of all in the magnets Fe and FeSn, at 1.7 and 2.6 times the measured."}, "notes": ["BoltzTraP2 interpolated the bands from 972 irreducible k-points. The sums over the Fermi surface are at 300 K, without spin–orbit coupling. The plasma frequency is Drude's, unscreened. All electrons are taken to have one mean free path λ, which isn't calculated. Correlations that make electrons heavier are left out."], "values": {"plasma_frequency_eV": 2.79, "rms_fermi_velocity_1e5_m_per_s": 4.08, "resistivity_times_mean_free_path_1e-16_ohm_m2": 27.4, "lowest_plasma_frequency_eV": 1.88, "highest_plasma_frequency_eV": 3.68, "resistivity_times_mean_free_path_along_best_axis_1e-16_ohm_m2": 16.3, "resistivity_times_mean_free_path_along_worst_axis_1e-16_ohm_m2": 56.4}, "structure": {"cell": {"a": 3.979, "b": 4.019, "c": 33.642}, "sites": [["Ca", "4i", 0, 0, 0.1753], ["Ca", "4j", 0.5, 0, 0.0723], ["Rh", "2a", 0, 0, 0], ["Rh", "2c", 0.5, 0.5, 0], ["Rh", "4j", 0.5, 0, 0.2526], ["Rh", "4j", 0.5, 0, 0.39], ["P", "4i", 0, 0, 0.2887], ["P", "4i", 0, 0, 0.3562], ["P", "4j", 0.5, 0, 0.4583]], "relaxed_in": "r²SCAN", "starting_structure": "a calculated one, made by putting other elements into a structure from the Materials Project or the Crystallography Open Database and relaxing it with the learned potential PET-OMat"}, "ground_state": {"method": "r²SCAN", "program": "dft", "energy_above_hull_meV_per_atom": 41, "magnetic_order": "none"}, "notes_on_the_results": {"notes": ["The plasma frequency is 3.68 eV along a, 2.49 along b and 1.88 along c, with a root mean square of 2.79. On their own k-mesh, these sums have 0.30 states per eV and atom at the Fermi level.", "The resistivity times λ is 16.3 × 10⁻¹⁶ Ω m² along a, 33.0 along b and 56.4 along c, with a harmonic mean of 27.4.", "The remaining notes are on the crystal's structure and ground state.", "Another structure of this formula, one from OQMD in space group Pmmn, lies 31 meV per atom below the crystal."]}, "run_times": {"this_property": ["r²SCAN single point with band energies, 7 runs (16 atoms, 192 k-points): from 19 s (bands at 162 k-points) to 51 s (bands at 354 k-points) on 16 vCPUs, summing to 4.1 min.", "BoltzTraP2, band interpolation and Boltzmann transport, 4 runs (16 atoms, 8 bands): from 4 s (57 irreducible k-points) to 7 s (972 irreducible k-points) on 4 vCPUs (AMD EPYC), summing to 19 s.", "Together these used 66 vCPU-minutes."]}}